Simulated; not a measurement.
{"formula": "Hg2ZnSe3", "space_group": "Cc", "property": "relaxed structure and formation energy", "method": {"name": "r²SCAN+rVV10", "program": "dft", "known_error": "On compounds with a large volume per atom in our tests, it missed measured formation enthalpies by 0.06 eV per atom and volumes by 1.7% on average. Its competing phases and elements may have used any of our builds. Put on one zero, their energies agreed within 0.13 meV per atom in nine of ten, but about one magnetic run in fifty ended in another state."}, "notes": ["A learned potential took the relaxation's first steps, and DFT finished it. No distortion of lower symmetry was looked for, except any that an order of spins or orbitals brings, so the crystal may be unstable against one.", "The values with spin–orbit coupling rest on a further run, with no atom moved. All the others leave it out.", "The hull is built from a list of measured and predicted phases of these elements, in the same method. Most of those were relaxed by a learned potential and then loosely by DFT, which in a few left the potential's cell as it was.", "A label such as Hg1 counts that element's sites, in the structure's order.", "The formation energy is relative to solid Hg, hcp Zn and trigonal Se.", "Our list of phases has no other structure of this formula, so none was compared."], "caution": "Some of these results are doubtful; see the notes after them.", "structure": {"cell": {"a": 7.29, "b": 12.711, "c": 7.276, "beta": 109.05}, "sites": [["Hg", "4a", 0, 0.0847, 0], ["Hg", "4a", 0.0058, 0.2569, 0.5009], ["Zn", "4a", 0.0007, 0.4203, -0.0008], ["Se", "4a", 0.1147, 0.4287, 0.3566], ["Se", "4a", 0.1213, 0.2623, 0.8863], ["Se", "4a", 0.1468, 0.0852, 0.3861]], "relaxed_in": "r²SCAN+rVV10", "before_relaxation": {"source": "a calculated one from the Alexandria database", "space_group": "Cc", "cell": {"a": 7.426, "b": 12.948, "c": 7.418, "beta": 109.07}, "sites": [["Hg", "4a", 0, 0.0844, 0], ["Hg", "4a", 0.003, 0.2556, 0.5009], ["Zn", "4a", 0.0002, 0.421, 0], ["Se", "4a", 0.1139, 0.4278, 0.358], ["Se", "4a", 0.1191, 0.2625, 0.8857], ["Se", "4a", 0.146, 0.085, 0.3857]]}}, "values": {"formation_energy_eV_per_atom": -0.423, "energy_above_hull_meV_per_atom": 23, "cohesive_energy_eV_per_atom": 2.3, "band_gap_eV": 0.0, "states_at_fermi_level_per_eV_per_atom": 0.002, "unenhanced_sommerfeld_coefficient_mJ_per_K2_per_mol_of_atoms": 0.005, "density_g_per_cm3": 7.33, "volume_Å3_per_atom": 26.55, "magnetic_order": "none", "formation_energy_with_spin_orbit_eV_per_atom": -0.431, "band_gap_with_spin_orbit_eV": 0.0, "states_at_fermi_level_with_spin_orbit_per_eV_per_atom": 0.001, "dimensions_of_bonding": 3, "is_polar": true, "nearest_neighbours_Å": {"Zn–Se": 2.44, "Hg–Se": 2.65}, "neighbours": {"Hg1": "4 Se (1 at 2.65 and 3 at 2.66 Å) [HgSe₄ tetrahedron, angles 105 to 115°]", "Hg2": "4 Se (2 at 2.65 and 2 at 2.66 Å) [HgSe₄ tetrahedron, angles 106 to 112°]", "Zn": "4 Se (2 at 2.44, 1 at 2.45 and 1 at 2.46 Å) [ZnSe₄ tetrahedron]", "Se1": "2 Zn at 2.45 and 2.46 Å and 2 Hg at 2.65 and 2.66 Å", "Se2": "1 Zn at 2.44 Å and 3 Hg (2 at 2.65 and 1 at 2.66 Å)", "Se3": "1 Zn at 2.44 Å and 3 Hg at 2.66 Å"}, "lowest_mixture_of_other_formulas": [{"formula": "HgSe", "space_group": "P3_221", "share_of_atoms": 0.667, "formation_energy_eV_per_atom": -0.254, "structure_is_from": "the Materials Project"}, {"formula": "ZnSe", "space_group": "F-43m", "share_of_atoms": 0.333, "formation_energy_eV_per_atom": -0.828, "structure_is_from": "the Materials Project"}], "energy_above_that_mixture_meV_per_atom": 23}, "notes_on_the_results": {"notes": ["The states at the Fermi level are averaged over about 0.1 eV. The mesh of k-points doesn't resolve so few, so they and the Sommerfeld coefficient are only rough.", "Through its 4 Se, each Hg shares corners with 7 Hg (Hg–Se–Hg 102 to 109°) and 5 Zn. Through its 4 Se, Zn shares corners with 10 Hg and 2 Zn (Zn–Se–Zn 116°).", "The HgSe in the mixture lies 24 meV per atom below its usual form, which is in space group F-43m (COD 9000047).", "The relaxed crystal is itself among the listed phases, one from Alexandria.", "No lower state came from starting with parallel spins.", "Any gap is under 0.05 eV, as the valence and conduction bands touch or nearly do.", "With spin–orbit coupling any gap is at most 0.03 eV.", "Its bands, in r²SCAN+rVV10, touch or overlap only slightly, and that functional can close a real gap."]}, "run_times": {"relaxation_and_ground_state": ["The learned potential PET-MAD, first guess at the structure, which DFT may not use (12 atoms): 12 s on 4 vCPUs (Intel Xeon).", "r²SCAN+rVV10 single point, 5 runs (12 atoms): from 21 s (5×5×5 k-mesh, light settings) to 1.7 min (288 k-points) on 4 vCPUs, summing to 4.5 min.", "r²SCAN+rVV10 relaxation (12 atoms, 5×5×5 k-mesh, 5 steps): 17 s on 16 vCPUs (AMD EPYC).", "r²SCAN+rVV10 single point with band energies (12 atoms, 160 k-points, bands at 241 k-points): 4 s on one H100 GPU.", "r²SCAN+rVV10 single point with band energies (12 atoms, 160 k-points, bands at 5 k-points): 46 s on 4 vCPUs (Intel Xeon 6975P-C).", "r²SCAN+rVV10 single point with density of states (12 atoms, 4×4×4 k-mesh, 8×8×8 k-mesh for the density of states): 6 s on one H100 GPU.", "r²SCAN+rVV10+SOC single point with density of states (12 atoms, 4×4×4 k-mesh, 8×8×8 k-mesh for the density of states): 16 s on one H100 GPU.", "r²SCAN+rVV10+SOC single point with band energies (12 atoms, 4×4×4 k-mesh, bands at 9 k-points): 23 s on 16 vCPUs (AMD EPYC).", "Together these used 33 vCPU-minutes and 26 s of an H100."]}}